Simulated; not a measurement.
{"material": "ScSb on 6H-SiC(0001)", "family": "contacts to silicon carbide", "design": {"semiconductor": "6H-SiC", "face": "(0001)", "contact": "ScSb"}, "name": "ScSb on 6H-SiC(0001)", "semiconductor": "6H-SiC", "semiconductor_face": "(0001)", "contact": "ScSb", "contact_structure": "relaxed from COD 1527139", "contact_space_group": "Fm-3m", "spin": "none, so any magnetic order is left out", "terminating_element": null, "segregated_element": null, "method": "Periodic cells of alternating semiconductor and contact, each with two interfaces and its own orientation of the contact, which takes the strain. The learned potential PET-MAD chose each cell's endings and arrangement. Our DFT code then relaxed all but the semiconductor's middle in r²SCAN (PAW, 480 eV). A barrier joins r²SCAN's Fermi level to the bulk's HSE06 band edges through the electrostatic potential in that middle, with spin–orbit coupling in the valence edge. It is the named face's, and the interface energy is the mean of that face's and the opposite one's. The interface energy is against the bulk semiconductor and the strained contact, whose strain energy is the learned potential's, at the chemical potentials given, which are in the middle of any range that is left free, and against the pure element for any added atoms. That with no reservoir has each cell at the potentials that favour it least, of those that the two crystals allow. A relaxation has settled once its forces are under 0.12 eV/Å and the next step promises under 0.03 eV, or once they are under 0.35 eV/Å and two steps have gained under 0.03 eV.", "check_against_measurements": {"summary": "This method failed its comparison with measurements on such contacts. Against 8 published barriers of cleanly laid or reacted contacts on bare 6H-SiC, it was 0.39 eV off (root mean square), and 0.18 eV too high on average. Seven more, on oxygen-covered 3C-SiC, were 0.71 eV too low. Over all 15, the difference between two contacts was 0.51 eV off, which is worse than the 0.41 eV of predicting none, and had the right sign in only 12 of 23 pairs that differ by 0.2 eV or more. Most compounds, and interface energies, are unchecked. The calculated gaps are 0.11 to 0.14 eV under the measured ones in Hara's thesis (Kyoto University). So these values are this method's, and aren't known to be a real contact's.", "properties": {}}, "notes": ["with one cell, the barrier is that of the arrangement found, and another search could give a different one", "on this polar face the barrier is rough, as the potential's slope in the semiconductor's middle is followed in a straight line to the face", "every interface is clean and at 0 K; the search lets the outer 3 to 4 Å of each crystal mix, which for a reactive metal can take up most or all of the contact, as that may be only 11 Å thick", "the search is short and can miss the lowest arrangement, and the barriers have no image lowering or band bending", "the k-mesh is shifted to leave out the zone's centre, so states at a band's very edge aren't sampled; a negative barrier means that the Fermi level lies in the band, and its size is rough", "VASP supplied the band edges' small steps from the k-mesh to the true extrema, and the spin–orbit shift", "the search could add or remove outer atoms, so the element that meets the contact needn't be the one that usually ends this face"], "electron_barrier_eV": 1.04, "hole_barrier_eV": 1.87, "hse06_band_gap_eV": 2.91, "interface_energy_J_per_m2": 1.49, "interface_energy_with_no_reservoir_J_per_m2": 2.45, "values_are": "means over the cells", "cells_without_a_result": 0, "barrier_standard_error_eV": 0.27, "barrier_standard_error_is": "from the 0.27 eV by which such a contact's cells usually scatter", "chemical_potentials_against_the_elements_eV": {"Si": -0.36, "C": -0.36, "Sc": -1.14, "Sb": -1.14}, "cells": [{"contact_face": "(111)", "contact_strains_percent": [-2.1, -2.1], "area_angstrom2": 57.4, "formula": "C63Sb16Sc22Si63", "electron_barrier_eV": 1.04, "hole_barrier_eV": 1.87, "interface_energy_J_per_m2": 1.49, "rough_electron_barrier_at_the_opposite_face_eV": 0.63, "k_mesh": [4, 4, 1], "largest_force_eV_per_angstrom": 0.063, "relaxation_settled": true, "thickest_mixed_layer_angstrom": 0.0, "contact_atoms": 38, "contact_atoms_over_3.6_angstrom_from_the_semiconductors": 28, "structure_from_the_learned_potential": {"lattice_angstrom": [[-1.538, 7.993, 0.0], [-6.153, -5.329, 0.0], [-3.084, -1.775, 38.75]], "species": ["Sb", "Sb", "Sb", "Sb", "Sc", "Sc", "Sc", "Sc", "Sc", "C", "C", "C", "C", "C", "C", "C", "Si", "Si", "Si", "Si", "Si", "Si", "Si", "C", "C", "C", "C", "C", "C", "C", "Si", "Si", "Si", "Si", "Si", "Si", "Si", "C", "C", "C", "C", "C", "C", "C", "Si", "Si", "Si", "Si", "Si", "Si", "Si", "C", "C", "C", "C", "C", "C", "C", "Si", "Si", "Si", "Si", "Si", "Si", "Si", "C", "C", "C", "C", "C", "C", "C", "Si", "Si", "Si", "Si", "Si", "Si", "Si", "C", "C", "C", "C", "C", "C", "C", "Si", "Si", "Si", "Si", "Si", "Si", "Si", "C", "C", "C", "C", "C", "C", "C", "Si", "Si", "Si", "Si", "Si", "Si", "Si", "C", "C", "C", "C", "C", "C", "C", "Si", "Si", "Si", "Si", "Si", "Si", "Si", "C", "C", "C", "C", "C", "C", "C", "Si", "Si", "Si", "Si", "Si", "Si", "Si", "Sc", "Sc", "Sc", "Sc", "Sc", "Sb", "Sb", "Sb", "Sb", "Sc", "Sc", "Sc", "Sc", "Sb", "Sb", "Sb", "Sb", "Sc", "Sc", "Sc", "Sc", "Sb", "Sb", "Sb", "Sb", "Sc", "Sc", "Sc", "Sc"], "cartesian_positions_angstrom": [[-4.616, 0.894, -14.139], [-1.67, 3.532, -13.802], [-3.807, -2.98, -13.798], [-0.684, -0.542, -13.8], [-6.159, -3.549, -12.265], [-2.929, 0.034, -11.996], [-6.197, -0.15, -11.993], [-4.723, 2.777, -11.993], [-3.078, 5.328, -11.936], [-4.616, 0.887, -10.491], [-1.512, 0.93, -10.43], [-6.13, -1.823, -10.429], [-6.205, 3.553, -10.429], [-3.177, 3.585, -10.418], [-1.518, 6.113, -10.42], [-2.999, -1.708, -10.417], [-3.065, 1.82, -9.778], [-4.584, -0.923, -9.778], [-6.199, 1.764, -9.778], [-1.56, 4.345, -9.741], [-4.687, 4.505, -9.741], [-1.448, -0.86, -9.741], [-6.154, -3.556, -9.675], [-4.611, -0.884, -7.888], [-3.084, 1.778, -7.889], [-6.153, 1.768, -7.889], [-4.631, 4.456, -7.864], [-1.546, 4.419, -7.864], [-1.518, -0.884, -7.864], [-6.155, -3.554, -7.826], [-6.155, -0.008, -7.246], [-3.072, 0.002, -7.246], [-4.622, 2.667, -7.246], [-3.078, 5.328, -7.234], [-4.617, -2.652, -7.214], [-1.551, 2.656, -7.214], [-7.681, 2.657, -7.214], [-4.616, -2.659, -5.337], [-6.155, -0.002, -5.355], [-3.077, 0.0, -5.356], [-4.618, 2.664, -5.356], [0.004, -0.002, -5.337], [-1.544, 2.66, -5.337], [-3.078, 5.329, -5.348], [-6.154, -3.553, -4.711], [-1.539, 4.441, -4.716], [-4.615, -0.884, -4.716], [-6.151, 1.773, -4.716], [-1.539, -0.889, -4.716], [-3.081, 1.774, -4.716], [-4.615, 4.44, -4.716], [-6.153, -3.553, -2.831], [-1.538, 4.441, -2.831], [-4.615, -0.888, -2.831], [-6.153, 1.776, -2.831], [-1.538, -0.888, -2.831], [-3.077, 1.776, -2.831], [-4.615, 4.441, -2.831], [-1.538, 0.888, -2.204], [-3.077, 3.553, -2.204], [-6.153, -1.776, -2.204], [-1.538, 6.217, -2.204], [-3.077, -1.776, -2.204], [-4.615, 0.888, -2.204], [-6.153, 3.553, -2.204], [-1.538, 0.888, -0.317], [-3.077, 3.553, -0.317], [-6.153, -1.776, -0.317], [-1.538, 6.217, -0.317], [-3.077, -1.776, -0.317], [-4.615, 0.888, -0.317], [-6.153, 3.553, -0.317], [-4.615, -2.664, 0.314], [-6.153, 0.0, 0.314], [-3.077, 0.0, 0.314], [-4.615, 2.664, 0.314], [0.0, 0.0, 0.314], [-1.538, 2.664, 0.314], [-3.077, 5.329, 0.314], [-4.615, -2.664, 2.206], [-6.153, 0.0, 2.206], [-3.077, 0.0, 2.206], [-4.615, 2.664, 2.206], [0.0, 0.0, 2.206], [-1.538, 2.664, 2.206], [-3.077, 5.329, 2.206], [-1.538, 0.888, 2.831], [-3.077, 3.553, 2.831], [-6.153, -1.776, 2.831], [-1.538, 6.217, 2.831], [-3.077, -1.776, 2.831], [-4.615, 0.888, 2.831], [-6.153, 3.553, 2.831], [-1.538, 0.885, 4.72], [-3.074, 3.552, 4.723], [-6.154, -1.772, 4.723], [-1.54, 6.216, 4.723], [-3.08, -1.775, 4.72], [-4.613, 0.89, 4.72], [-6.153, 3.553, 4.719], [-6.155, -3.551, 5.342], [-1.539, 4.441, 5.356], [-4.617, -0.883, 5.35], [-6.153, 1.775, 5.342], [-1.542, -0.892, 5.35], [-3.072, 1.775, 5.349], [-4.614, 4.442, 5.342], [-6.154, 1.776, 7.228], [-6.156, -3.549, 7.228], [-4.613, 4.444, 7.228], [-4.62, -0.876, 7.245], [-3.066, 1.778, 7.244], [-1.545, -0.893, 7.245], [-1.539, 4.444, 7.262], [-4.616, -2.661, 7.847], [-4.615, 2.666, 7.847], [-7.692, 2.666, 7.848], [-3.077, 0.003, 7.878], [-6.155, 0.013, 7.882], [-1.529, 2.664, 7.881], [-3.086, 5.326, 7.883], [-4.617, -2.658, 9.726], [-4.617, 2.664, 9.727], [-7.698, 2.666, 9.728], [-3.079, 0.004, 9.779], [-6.164, 0.022, 9.803], [-1.52, 2.664, 9.802], [-3.094, 5.313, 9.804], [-4.626, -0.9, 10.405], [-3.086, 1.798, 10.403], [-1.54, 4.442, 10.412], [-6.107, -3.572, 10.409], [-4.663, 4.41, 10.412], [-1.523, -0.89, 10.406], [-6.161, 1.83, 10.413], [-3.069, 0.009, 12.447], [-1.468, 2.579, 12.542], [-3.197, 5.314, 12.542], [-6.097, 0.096, 12.55], [-6.165, 3.555, 12.754], [-4.023, -2.079, 14.275], [-0.809, 0.249, 14.293], [-4.427, 1.87, 14.282], [-1.547, 4.454, 14.719], [-6.148, -2.745, 16.186], [-3.088, 0.013, 16.168], [-6.851, 1.402, 16.186], [-3.942, 4.047, 16.186], [-5.387, -0.445, 17.894], [-2.331, 2.233, 17.892], [-6.162, 3.565, 17.933], [-3.079, 6.242, 17.892], [-0.779, 0.456, 19.643], [-3.851, -2.21, 19.645], [-1.548, 4.451, 19.634], [-4.623, 1.784, 19.645], [-6.178, -2.652, 21.396], [-3.085, 0.009, 21.363], [-6.927, 1.327, 21.396], [-3.846, 4.017, 21.397], [-3.106, 6.31, 23.107], [-6.163, 3.56, 23.069], [-2.377, 2.168, 23.108], [-5.307, -0.462, 23.108]]}, "structure_relaxed_in_r2scan": {"lattice_angstrom": [[-1.538, 7.993, 0.0], [-6.153, -5.329, 0.0], [-3.073, -1.791, 38.77]], "species": ["Sb", "Sb", "Sb", "Sb", "Sc", "Sc", "Sc", "Sc", "Sc", "C", "C", "C", "C", "C", "C", "C", "Si", "Si", "Si", "Si", "Si", "Si", "Si", "C", "C", "C", "C", "C", "C", "C", "Si", "Si", "Si", "Si", "Si", "Si", "Si", "C", "C", "C", "C", "C", "C", "C", "Si", "Si", "Si", "Si", "Si", "Si", "Si", "C", "C", "C", "C", "C", "C", "C", "Si", "Si", "Si", "Si", "Si", "Si", "Si", "C", "C", "C", "C", "C", "C", "C", "Si", "Si", "Si", "Si", "Si", "Si", "Si", "C", "C", "C", "C", "C", "C", "C", "Si", "Si", "Si", "Si", "Si", "Si", "Si", "C", "C", "C", "C", "C", "C", "C", "Si", "Si", "Si", "Si", "Si", "Si", "Si", "C", "C", "C", "C", "C", "C", "C", "Si", "Si", "Si", "Si", "Si", "Si", "Si", "C", "C", "C", "C", "C", "C", "C", "Si", "Si", "Si", "Si", "Si", "Si", "Si", "Sc", "Sc", "Sc", "Sc", "Sc", "Sb", "Sb", "Sb", "Sb", "Sc", "Sc", "Sc", "Sc", "Sb", "Sb", "Sb", "Sb", "Sc", "Sc", "Sc", "Sc", "Sb", "Sb", "Sb", "Sb", "Sc", "Sc", "Sc", "Sc"], "cartesian_positions_angstrom": [[-4.632, 0.902, -14.158], [-1.67, 3.528, -13.844], [-3.825, -2.984, -13.827], [-0.705, -0.532, -13.846], [-6.178, -3.562, -12.279], [-2.962, 0.002, -12.008], [-6.191, -0.161, -12.005], [-4.704, 2.781, -12.016], [-3.053, 5.325, -11.937], [-4.611, 0.896, -10.484], [-1.515, 0.925, -10.419], [-6.14, -1.813, -10.417], [-6.191, 3.559, -10.419], [-3.159, 3.586, -10.409], [-1.522, 6.14, -10.408], [-3.009, -1.72, -10.413], [-3.06, 1.811, -9.788], [-4.59, -0.918, -9.787], [-6.188, 1.772, -9.79], [-1.553, 4.37, -9.742], [-4.674, 4.491, -9.741], [-1.461, -0.861, -9.746], [-6.151, -3.555, -9.69], [-4.608, -0.885, -7.889], [-3.082, 1.78, -7.888], [-6.151, 1.769, -7.889], [-4.629, 4.456, -7.859], [-1.544, 4.421, -7.86], [-1.519, -0.884, -7.861], [-6.153, -3.554, -7.83], [-6.151, -0.004, -7.25], [-3.072, 0.004, -7.251], [-4.619, 2.665, -7.25], [-3.076, 5.33, -7.237], [-4.617, -2.653, -7.22], [-1.547, 2.656, -7.221], [-7.679, 2.659, -7.222], [-4.616, -2.659, -5.337], [-6.152, -0.002, -5.354], [-3.075, 0.001, -5.354], [-4.616, 2.665, -5.353], [0.006, -0.002, -5.338], [-1.542, 2.66, -5.337], [-3.076, 5.328, -5.346], [-6.153, -3.553, -4.713], [-1.538, 4.44, -4.717], [-4.614, -0.885, -4.716], [-6.15, 1.774, -4.717], [-1.538, -0.888, -4.717], [-3.08, 1.775, -4.717], [-4.615, 4.441, -4.717], [-6.153, -3.553, -2.831], [-1.538, 4.441, -2.831], [-4.615, -0.888, -2.831], [-6.153, 1.776, -2.831], [-1.538, -0.888, -2.831], [-3.077, 1.776, -2.831], [-4.615, 4.441, -2.831], [-1.538, 0.888, -2.204], [-3.077, 3.553, -2.204], [-6.153, -1.776, -2.204], [-1.538, 6.217, -2.204], [-3.077, -1.776, -2.204], [-4.615, 0.888, -2.204], [-6.153, 3.553, -2.204], [-1.538, 0.888, -0.317], [-3.077, 3.553, -0.317], [-6.153, -1.776, -0.317], [-1.538, 6.217, -0.317], [-3.077, -1.776, -0.317], [-4.615, 0.888, -0.317], [-6.153, 3.553, -0.317], [-4.615, -2.664, 0.314], [-6.153, 0.0, 0.314], [-3.077, 0.0, 0.314], [-4.615, 2.664, 0.314], [0.0, 0.0, 0.314], [-1.538, 2.664, 0.314], [-3.077, 5.329, 0.314], [-4.615, -2.664, 2.206], [-6.153, 0.0, 2.206], [-3.077, 0.0, 2.206], [-4.615, 2.664, 2.206], [0.0, 0.0, 2.206], [-1.538, 2.664, 2.206], [-3.077, 5.329, 2.206], [-1.538, 0.888, 2.831], [-3.077, 3.553, 2.831], [-6.153, -1.776, 2.831], [-1.538, 6.217, 2.831], [-3.077, -1.776, 2.831], [-4.615, 0.888, 2.831], [-6.153, 3.553, 2.831], [-1.539, 0.887, 4.717], [-3.075, 3.554, 4.72], [-6.155, -1.773, 4.719], [-1.541, 6.217, 4.72], [-3.081, -1.775, 4.717], [-4.614, 0.892, 4.717], [-6.154, 3.554, 4.718], [-6.156, -3.55, 5.343], [-1.539, 4.442, 5.353], [-4.617, -0.882, 5.347], [-6.154, 1.775, 5.343], [-1.543, -0.89, 5.346], [-3.073, 1.777, 5.347], [-4.614, 4.443, 5.343], [-6.156, 1.776, 7.226], [-6.157, -3.548, 7.226], [-4.615, 4.443, 7.227], [-4.621, -0.878, 7.238], [-3.071, 1.777, 7.238], [-1.546, -0.893, 7.236], [-1.54, 4.443, 7.253], [-4.616, -2.662, 7.852], [-4.618, 2.665, 7.853], [-7.695, 2.668, 7.85], [-3.079, 0.002, 7.873], [-6.157, 0.011, 7.88], [-1.533, 2.664, 7.879], [-3.085, 5.326, 7.877], [-4.615, -2.659, 9.725], [-4.62, 2.664, 9.729], [-7.701, 2.671, 9.722], [-3.08, 0.0, 9.776], [-6.163, 0.02, 9.797], [-1.528, 2.665, 9.794], [-3.088, 5.319, 9.791], [-4.627, -0.909, 10.4], [-3.098, 1.796, 10.397], [-1.542, 4.444, 10.411], [-6.115, -3.564, 10.428], [-4.652, 4.417, 10.429], [-1.515, -0.883, 10.394], [-6.171, 1.83, 10.428], [-3.077, -0.003, 12.445], [-1.553, 2.553, 12.578], [-3.181, 5.389, 12.579], [-6.065, 0.071, 12.564], [-6.141, 3.56, 12.796], [-3.969, -2.106, 14.342], [-0.784, 0.291, 14.324], [-4.45, 1.845, 14.318], [-1.535, 4.448, 14.71], [-6.14, -2.74, 16.209], [-3.077, 0.008, 16.175], [-6.868, 1.387, 16.203], [-3.919, 4.022, 16.203], [-5.382, -0.452, 17.904], [-2.325, 2.231, 17.898], [-6.156, 3.557, 17.946], [-3.069, 6.232, 17.898], [-0.779, 0.447, 19.638], [-3.846, -2.215, 19.638], [-1.545, 4.444, 19.632], [-4.621, 1.773, 19.64], [-6.173, -2.667, 21.375], [-3.084, 0.002, 21.348], [-6.924, 1.32, 21.382], [-3.849, 4.006, 21.381], [-3.101, 6.285, 23.075], [-6.162, 3.55, 23.06], [-2.358, 2.174, 23.082], [-5.326, -0.467, 23.081]]}}], "notes_on_the_results": {"notes": ["the search could add or remove atoms at the chemical potentials given, as if from a reservoir, and the interface energy includes what that gained; had the two crystals been their only source, with pure elements left over, the same cells would give 2.45 J/m², or less if those elements reacted in turn"]}, "run_times": ["structure search with the learned potential PET-MAD (164 atoms): 416 s on 16 vCPUs (Intel Xeon).", "r²SCAN relaxation in our DFT code (164 atoms): 212 s on 16 vCPUs (Intel Xeon).", "r²SCAN single point in our DFT code (164 atoms): 672 s on 16 vCPUs (Intel Xeon)."]}